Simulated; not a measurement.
{"formula": "KNaGeF6", "space_group": "Pnma", "property": "band gap", "method": {"name": "HSE06, without phonons or spin–orbit coupling, but for the values that name the coupling", "program": "dft"}, "values": {"band_gap_eV": 8.63, "gap_type": "direct", "valence_top_at": "Γ", "conduction_bottom_at": "Γ", "least_direct_gap_eV": 8.63, "band_gap_with_spin_orbit_eV": 8.63}, "structure": {"cell": {"a": 9.57, "b": 5.539, "c": 9.686}, "sites": [["K", "4c", 0.0226, 0.25, 0.1733], ["Na", "4c", 0.3718, 0.25, 0.9565], ["Ge", "4c", 0.2321, 0.25, 0.5818], ["F", "4c", 0.1028, 0.25, 0.4429], ["F", "4c", 0.3579, 0.25, 0.7197], ["F", "8d", 0.132, 0.0155, 0.6617], ["F", "8d", 0.1718, 0.5192, 0.9908]], "relaxed_in": "r²SCAN", "starting_structure": "a calculated one from the Materials Cloud three-dimensional crystals database, as copied in the data set Massive Atomic Diversity"}, "ground_state": {"method": "r²SCAN", "program": "dft", "energy_above_hull_meV_per_atom": 13, "band_gap_eV": 7.17, "magnetic_order": "none"}, "notes_on_the_results": {"notes": ["Spin–orbit coupling doesn't change the gap in r²SCAN on this structure, and so is taken not to change HSE06's."], "on_the_method": {"known_error": "In our tests on 19 halides to which it gave over 6 eV, HSE06 was 2 eV narrower than the measured gap on average."}}, "run_times": {"this_property": ["HSE06 single point with band energies (36 atoms, 12 k-points, bands at 5 k-points): 38 s on 16 vCPUs (AMD EPYC).", "r²SCAN+SOC single point with band energies (36 atoms, 16 k-points, with a search for the band edges over many further k-points): 21 s on 16 vCPUs (AMD EPYC).", "Together these used 16 vCPU-minutes.", "Of these, the runs added for a study of the band edges with spin–orbit coupling (methods run: r²SCAN+SOC) used 5.6 vCPU-minutes.", "A calculation may also rest on runs that weren't added for it."]}}